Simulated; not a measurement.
{"formula": "Cr3CoPd12", "space_group": "P4/mmm", "property": "electric field gradients and quadrupole couplings", "method": {"name": "r²SCAN", "program": "dft", "known_error": "In our tests on 74 crystals, none a known magnet or with a U, 83 quadrupole couplings lay typically 10% from the measured ones, but small ones can be far off, and in four salts with nearly degenerate d orbitals Fe's Mössbauer splittings were mostly 1.6 to 3 times too large."}, "notes": ["The gradients are those of the magnetic state, whose order, uneven filling of the orbitals or slight distortion can give a site a gradient or an asymmetry that the structure's symmetry forbids.", "The remaining notes are on the crystal's structure and ground state.", "r²SCAN puts the magnetic metals Cr, Fe and Co too low in energy beside many of their compounds, so one that has been made can seem unstable, most of all where that element is among its competing phases.", "r²SCAN can give a metal moments that are too large, or that the real one lacks, and can choose the wrong order."], "caution": "Some of these results are doubtful; see the notes after them.", "values": {"sites": null}, "structure": {"cell": {"a": 3.898, "c": 15.4}, "sites": [["Cr", "1a", 0, 0, 0], ["Cr", "2g", 0, 0, 0.2531], ["Co", "1b", 0, 0, 0.5], ["Pd", "1c", 0.5, 0.5, 0], ["Pd", "1d", 0.5, 0.5, 0.5], ["Pd", "2h", 0.5, 0.5, 0.2524], ["Pd", "4i", 0, 0.5, 0.1264], ["Pd", "4i", 0, 0.5, 0.3783]], "relaxed_in": "r²SCAN", "starting_structure": "a calculated one from the Alexandria database"}, "ground_state": {"method": "r²SCAN", "program": "dft", "energy_above_hull_meV_per_atom": 11, "magnetic_order": "antiferromagnetic"}, "notes_on_the_results": {"notes": ["The gradients are for atoms at rest. Vzz is the tensor's principal value of largest size, in 10²¹ V/m², and η its asymmetry. C_Q is the size of eQVzz/h, for ⁵⁹Co, which has spin 7/2 and Q = +420 mb (Stone, IAEA, INDC(NDS)-0833, 2021). A site's number counts its element's sites in the structure's order. None is given as a value, since a gradient at Co didn't settle.", "The gradient at Co didn't settle, since its Vzz of about +3.03 changes by 9.85 on a coarser mesh of k-points.", "Vzz at other sites: Cr1 −0.02, Cr2 +0.07, Pd1 −3.98, Pd2 −0.53, Pd3 −3.69, Pd4 −3.97, Pd5 −2.58. Vzz at Cr and Pd2 is unsure, since it changes much with the k-points.", "At another element's site that isn't called unsure, a coarser mesh of k-points may change the gradient by up to a quarter, or by 0.04 × 10²¹ V/m² where it is small."]}, "run_times": {"this_property": ["r²SCAN single point with electric field gradients, 2 runs (32 atoms, spin-polarised): 4.0 min (256 k-points) and 8.7 min (128 k-points) on 16 vCPUs (Intel Xeon)."]}}